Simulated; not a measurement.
{"material": "PtTe₂ on 6H-SiC(000-1)", "family": "contacts to silicon carbide", "design": {"semiconductor": "6H-SiC", "face": "(000-1)", "contact": "PtTe2"}, "name": "PtTe₂ on 6H-SiC(000-1)", "semiconductor": "6H-SiC", "semiconductor_face": "(000-1)", "contact": "PtTe2", "contact_structure": "relaxed from COD 1537197", "contact_space_group": "P-3m1", "spin": "none, so any magnetic order is left out", "terminating_element": null, "segregated_element": null, "method": "Periodic cells of alternating semiconductor and contact, each with two interfaces and its own orientation of the contact, which takes the strain. The learned potential PET-MAD chose each cell's endings and arrangement. Our DFT code then relaxed all but the semiconductor's middle in r²SCAN (PAW, 480 eV). A barrier joins r²SCAN's Fermi level to the bulk's HSE06 band edges through the electrostatic potential in that middle, with spin–orbit coupling in the valence edge. It is the named face's, and the interface energy is the mean of that face's and the opposite one's. The interface energy is against the bulk semiconductor and the strained contact, whose strain energy is the learned potential's, at the chemical potentials given, which are in the middle of any range that is left free, and against the pure element for any added atoms. That with no reservoir has each cell at the potentials that favour it least, of those that the two crystals allow. A relaxation has settled once its forces are under 0.12 eV/Å and the next step promises under 0.03 eV, or once they are under 0.35 eV/Å and two steps have gained under 0.03 eV.", "check_against_measurements": {"summary": "This method failed its comparison with measurements on such contacts. Against 8 published barriers of cleanly laid or reacted contacts on bare 6H-SiC, it was 0.39 eV off (root mean square), and 0.18 eV too high on average. Seven more, on oxygen-covered 3C-SiC, were 0.71 eV too low. Over all 15, the difference between two contacts was 0.51 eV off, which is worse than the 0.41 eV of predicting none, and had the right sign in only 12 of 23 pairs that differ by 0.2 eV or more. Most compounds, and interface energies, are unchecked. The calculated gaps are 0.11 to 0.14 eV under the measured ones in Hara's thesis (Kyoto University). So these values are this method's, and aren't known to be a real contact's.", "properties": {}}, "notes": ["with one cell, the barrier is that of the arrangement found, and another search could give a different one", "on this polar face the barrier is rough, as the potential's slope in the semiconductor's middle is followed in a straight line to the face", "every interface is clean and at 0 K; the search lets the outer 3 to 4 Å of each crystal mix, which for a reactive metal can take up most or all of the contact, as that may be only 11 Å thick", "the search is short and can miss the lowest arrangement, and the barriers have no image lowering or band bending", "the k-mesh is shifted to leave out the zone's centre, so states at a band's very edge aren't sampled; a negative barrier means that the Fermi level lies in the band, and its size is rough", "VASP supplied the band edges' small steps from the k-mesh to the true extrema, and the spin–orbit shift", "the search could add or remove outer atoms, so the element that meets the contact needn't be the one that usually ends this face"], "electron_barrier_eV": 1.44, "hole_barrier_eV": 1.47, "hse06_band_gap_eV": 2.91, "interface_energy_J_per_m2": 0.85, "interface_energy_with_no_reservoir_J_per_m2": 1.47, "values_are": "means over the cells", "cells_without_a_result": 0, "barrier_standard_error_eV": 0.27, "barrier_standard_error_is": "from the 0.27 eV by which such a contact's cells usually scatter", "chemical_potentials_against_the_elements_eV": {"Si": -0.36, "C": -0.36, "Pt": -0.64, "Te": -0.32}, "cells": [{"contact_face": "(0001)", "contact_strains_percent": [0.6, 0.6], "area_angstrom2": 57.4, "formula": "C56Pt11Si63Te16", "electron_barrier_eV": 1.44, "hole_barrier_eV": 1.47, "interface_energy_J_per_m2": 0.85, "rough_electron_barrier_at_the_opposite_face_eV": 0.79, "k_mesh": [4, 4, 1], "largest_force_eV_per_angstrom": 0.095, "relaxation_settled": true, "thickest_mixed_layer_angstrom": 0.0, "contact_atoms": 27, "contact_atoms_over_3.6_angstrom_from_the_semiconductors": 12, "structure_from_the_learned_potential": {"lattice_angstrom": [[6.153, 5.329, 0.0], [-7.692, 2.664, 0.0], [2.917, 2.201, 33.93]], "species": ["Te", "Te", "Te", "Te", "Pt", "Pt", "Pt", "Si", "Si", "Si", "Si", "Si", "Si", "Si", "C", "C", "C", "C", "C", "C", "C", "Si", "Si", "Si", "Si", "Si", "Si", "Si", "C", "C", "C", "C", "C", "C", "C", "Si", "Si", "Si", "Si", "Si", "Si", "Si", "C", "C", "C", "C", "C", "C", "C", "Si", "Si", "Si", "Si", "Si", "Si", "Si", "C", "C", "C", "C", "C", "C", "C", "Si", "Si", "Si", "Si", "Si", "Si", "Si", "C", "C", "C", "C", "C", "C", "C", "Si", "Si", "Si", "Si", "Si", "Si", "Si", "C", "C", "C", "C", "C", "C", "C", "Si", "Si", "Si", "Si", "Si", "Si", "Si", "C", "C", "C", "C", "C", "C", "C", "Si", "Si", "Si", "Si", "Si", "Si", "Si", "C", "C", "C", "C", "C", "C", "C", "Si", "Si", "Si", "Si", "Si", "Si", "Si", "Pt", "Pt", "Pt", "Pt", "Te", "Te", "Te", "Te", "Te", "Te", "Te", "Te", "Pt", "Pt", "Pt", "Pt", "Te", "Te", "Te", "Te"], "cartesian_positions_angstrom": [[-0.23, 7.166, -12.86], [-2.985, 0.894, -12.878], [-4.242, 4.506, -12.894], [0.028, 2.334, -12.87], [4.819, 4.168, -12.822], [1.007, 4.785, -12.753], [-1.653, 4.365, -12.69], [4.638, 4.414, -10.476], [1.485, 4.468, -10.459], [-1.539, 4.432, -10.394], [-3.066, 1.718, -10.362], [-0.015, 7.118, -10.315], [0.004, 1.817, -10.323], [-4.603, 4.448, -10.354], [-6.149, 3.573, -9.771], [-3.076, 3.517, -9.782], [-1.512, 0.865, -9.783], [1.53, 6.227, -9.757], [3.058, 3.578, -9.824], [-1.544, 6.205, -9.751], [-0.007, 3.572, -9.727], [-1.53, 0.882, -7.868], [-6.15, 3.562, -7.85], [1.535, 6.216, -7.854], [3.07, 3.563, -7.899], [-3.074, 3.542, -7.864], [-1.543, 6.213, -7.858], [-0.0, 3.565, -7.847], [-4.615, 2.665, -7.252], [3.08, 5.33, -7.262], [0.005, -0.001, -7.253], [-3.086, 5.327, -7.27], [1.542, 2.673, -7.255], [-1.536, 2.66, -7.253], [-0.003, 5.336, -7.239], [-4.614, 2.666, -5.345], [-3.081, 5.33, -5.355], [-1.538, 2.663, -5.348], [-0.0, 5.331, -5.342], [0.002, 0.001, -5.346], [1.543, 2.669, -5.349], [3.079, 5.329, -5.352], [-6.152, 3.555, -4.725], [3.078, 3.555, -4.725], [-3.076, 3.554, -4.726], [-1.542, 6.217, -4.726], [-1.538, 0.888, -4.724], [0.001, 3.552, -4.724], [1.54, 6.218, -4.724], [-6.153, 3.553, -2.831], [3.077, 3.553, -2.831], [-3.077, 3.553, -2.831], [-1.538, 6.217, -2.831], [-1.538, 0.888, -2.831], [0.0, 3.553, -2.831], [1.538, 6.217, -2.831], [0.0, 1.776, -2.204], [1.538, 4.441, -2.204], [-4.615, 4.441, -2.204], [4.615, 4.441, -2.204], [-3.077, 1.776, -2.204], [-1.538, 4.441, -2.204], [0.0, 7.105, -2.204], [0.0, 1.776, -0.317], [1.538, 4.441, -0.317], [-4.615, 4.441, -0.317], [4.615, 4.441, -0.317], [-3.077, 1.776, -0.317], [-1.538, 4.441, -0.317], [0.0, 7.105, -0.317], [-4.615, 2.664, 0.307], [-3.077, 5.329, 0.307], [-1.538, 2.664, 0.307], [0.0, 5.329, 0.307], [0.0, 0.0, 0.307], [1.538, 2.664, 0.307], [3.077, 5.329, 0.307], [-4.615, 2.664, 2.2], [-3.077, 5.329, 2.2], [-1.538, 2.664, 2.2], [0.0, 5.329, 2.2], [0.0, 0.0, 2.2], [1.538, 2.664, 2.2], [3.077, 5.329, 2.2], [0.0, 1.776, 2.831], [1.538, 4.441, 2.831], [-4.615, 4.441, 2.831], [4.615, 4.441, 2.831], [-3.077, 1.776, 2.831], [-1.538, 4.441, 2.831], [0.0, 7.105, 2.831], [-0.015, 1.782, 4.712], [1.543, 4.433, 4.726], [-4.601, 4.446, 4.712], [4.617, 4.446, 4.726], [-3.083, 1.773, 4.726], [-1.538, 4.439, 4.712], [0.0, 7.087, 4.712], [-6.154, 3.55, 5.263], [3.091, 3.56, 5.37], [-3.062, 3.552, 5.356], [-1.544, 6.202, 5.356], [-1.554, 0.894, 5.371], [-0.008, 3.562, 5.357], [1.54, 6.197, 5.37], [-6.154, 3.55, 7.102], [-1.554, 6.203, 7.254], [-0.004, 3.568, 7.254], [-3.06, 3.543, 7.254], [1.537, 6.198, 7.277], [3.09, 3.556, 7.277], [-1.552, 0.893, 7.278], [1.548, 2.646, 7.747], [-4.634, 2.659, 7.747], [0.008, 0.013, 7.747], [-3.09, 5.313, 7.943], [-0.006, 5.343, 7.943], [-1.521, 2.656, 7.944], [3.076, 5.325, 7.996], [-4.774, 3.006, 9.568], [1.321, 2.355, 9.571], [-7.312, 2.632, 9.57], [-3.378, 4.889, 9.812], [-0.229, 5.805, 9.812], [-1.011, 2.621, 9.813], [3.078, 5.332, 9.948], [2.67, 3.31, 11.151], [1.527, 6.694, 11.153], [-1.119, 0.655, 11.156], [-1.54, 4.44, 11.191], [-6.158, 3.531, 12.492], [-2.825, 6.376, 12.718], [0.78, 4.588, 12.721], [-2.57, 2.363, 12.72], [-0.009, 2.644, 15.388], [-3.838, 4.024, 15.376], [3.089, 5.34, 15.375], [-0.73, 6.663, 15.381], [-1.528, 4.438, 16.763], [2.301, 3.135, 16.748], [-4.591, 1.793, 16.752], [-0.753, 0.415, 16.768], [0.772, 4.963, 18.088], [-3.09, 6.187, 18.024], [-2.289, 2.132, 18.161], [-6.127, 3.581, 18.162]]}, "structure_relaxed_in_r2scan": {"lattice_angstrom": [[6.153, 5.329, 0.0], [-7.692, 2.664, 0.0], [2.852, 2.162, 33.894]], "species": ["Te", "Te", "Te", "Te", "Pt", "Pt", "Pt", "Si", "Si", "Si", "Si", "Si", "Si", "Si", "C", "C", "C", "C", "C", "C", "C", "Si", "Si", "Si", "Si", "Si", "Si", "Si", "C", "C", "C", "C", "C", "C", "C", "Si", "Si", "Si", "Si", "Si", "Si", "Si", "C", "C", "C", "C", "C", "C", "C", "Si", "Si", "Si", "Si", "Si", "Si", "Si", "C", "C", "C", "C", "C", "C", "C", "Si", "Si", "Si", "Si", "Si", "Si", "Si", "C", "C", "C", "C", "C", "C", "C", "Si", "Si", "Si", "Si", "Si", "Si", "Si", "C", "C", "C", "C", "C", "C", "C", "Si", "Si", "Si", "Si", "Si", "Si", "Si", "C", "C", "C", "C", "C", "C", "C", "Si", "Si", "Si", "Si", "Si", "Si", "Si", "C", "C", "C", "C", "C", "C", "C", "Si", "Si", "Si", "Si", "Si", "Si", "Si", "Pt", "Pt", "Pt", "Pt", "Te", "Te", "Te", "Te", "Te", "Te", "Te", "Te", "Pt", "Pt", "Pt", "Pt", "Te", "Te", "Te", "Te"], "cartesian_positions_angstrom": [[-0.261, 7.16, -12.871], [-2.988, 0.889, -12.867], [-4.211, 4.429, -12.888], [0.069, 2.338, -12.86], [4.796, 4.162, -12.817], [1.005, 4.796, -12.758], [-1.639, 4.362, -12.704], [4.637, 4.412, -10.486], [1.486, 4.469, -10.474], [-1.54, 4.432, -10.412], [-3.072, 1.724, -10.366], [-0.018, 7.112, -10.336], [0.002, 1.822, -10.336], [-4.601, 4.443, -10.371], [-6.153, 3.569, -9.768], [-3.074, 3.525, -9.775], [-1.516, 0.868, -9.779], [1.525, 6.224, -9.749], [3.059, 3.573, -9.824], [-1.54, 6.203, -9.749], [-0.009, 3.573, -9.723], [-1.53, 0.882, -7.879], [-6.151, 3.562, -7.862], [1.532, 6.218, -7.864], [3.069, 3.563, -7.911], [-3.074, 3.541, -7.873], [-1.541, 6.212, -7.869], [-0.001, 3.564, -7.855], [-4.617, 2.666, -7.243], [3.078, 5.33, -7.258], [0.004, -0.001, -7.246], [-3.087, 5.327, -7.264], [1.542, 2.673, -7.248], [-1.537, 2.659, -7.243], [-0.003, 5.334, -7.23], [-4.615, 2.665, -5.35], [-3.081, 5.329, -5.36], [-1.539, 2.662, -5.351], [-0.002, 5.331, -5.345], [0.0, 0.0, -5.351], [1.541, 2.668, -5.353], [3.078, 5.328, -5.357], [-6.153, 3.554, -4.721], [3.077, 3.554, -4.722], [-3.077, 3.554, -4.722], [-1.542, 6.218, -4.722], [-1.539, 0.887, -4.721], [-0.0, 3.552, -4.72], [1.54, 6.217, -4.72], [-6.153, 3.553, -2.831], [3.077, 3.553, -2.831], [-3.077, 3.553, -2.831], [-1.538, 6.217, -2.831], [-1.538, 0.888, -2.831], [0.0, 3.553, -2.831], [1.538, 6.217, -2.831], [0.0, 1.776, -2.204], [1.538, 4.441, -2.204], [-4.615, 4.441, -2.204], [4.615, 4.441, -2.204], [-3.077, 1.776, -2.204], [-1.538, 4.441, -2.204], [0.0, 7.105, -2.204], [0.0, 1.776, -0.317], [1.538, 4.441, -0.317], [-4.615, 4.441, -0.317], [4.615, 4.441, -0.317], [-3.077, 1.776, -0.317], [-1.538, 4.441, -0.317], [0.0, 7.105, -0.317], [-4.615, 2.664, 0.307], [-3.077, 5.329, 0.307], [-1.538, 2.664, 0.307], [0.0, 5.329, 0.307], [0.0, 0.0, 0.307], [1.538, 2.664, 0.307], [3.077, 5.329, 0.307], [-4.615, 2.664, 2.2], [-3.077, 5.329, 2.2], [-1.538, 2.664, 2.2], [0.0, 5.329, 2.2], [0.0, 0.0, 2.2], [1.538, 2.664, 2.2], [3.077, 5.329, 2.2], [0.0, 1.776, 2.831], [1.538, 4.441, 2.831], [-4.615, 4.441, 2.831], [4.615, 4.441, 2.831], [-3.077, 1.776, 2.831], [-1.538, 4.441, 2.831], [0.0, 7.105, 2.831], [-0.012, 1.783, 4.72], [1.544, 4.436, 4.731], [-4.601, 4.447, 4.72], [4.616, 4.446, 4.73], [-3.081, 1.773, 4.731], [-1.538, 4.44, 4.719], [-0.0, 7.089, 4.72], [-6.152, 3.551, 5.27], [3.091, 3.56, 5.364], [-3.062, 3.551, 5.354], [-1.545, 6.204, 5.354], [-1.551, 0.894, 5.364], [-0.005, 3.563, 5.355], [1.54, 6.201, 5.364], [-6.151, 3.551, 7.112], [-1.552, 6.205, 7.256], [-0.0, 3.568, 7.258], [-3.059, 3.544, 7.257], [1.534, 6.204, 7.274], [3.092, 3.553, 7.273], [-1.545, 0.898, 7.274], [1.552, 2.645, 7.755], [-4.633, 2.663, 7.756], [0.011, 0.015, 7.754], [-3.088, 5.311, 7.936], [-0.008, 5.347, 7.935], [-1.515, 2.661, 7.935], [3.078, 5.327, 7.967], [-4.742, 2.981, 9.586], [1.327, 2.395, 9.584], [-7.351, 2.613, 9.583], [-3.37, 4.888, 9.814], [-0.234, 5.806, 9.811], [-1.003, 2.635, 9.813], [3.086, 5.329, 9.902], [2.707, 3.35, 11.144], [1.548, 6.633, 11.146], [-1.167, 0.679, 11.144], [-1.537, 4.443, 11.208], [-6.191, 3.549, 12.527], [-2.824, 6.387, 12.752], [0.794, 4.568, 12.731], [-2.578, 2.351, 12.758], [-0.013, 2.651, 15.374], [-3.838, 4.027, 15.378], [3.081, 5.346, 15.35], [-0.732, 6.66, 15.367], [-1.53, 4.441, 16.746], [2.297, 3.149, 16.722], [-4.587, 1.802, 16.739], [-0.762, 0.418, 16.718], [0.777, 4.976, 18.073], [-3.091, 6.203, 17.999], [-2.281, 2.127, 18.121], [-6.144, 3.59, 18.129]]}}], "notes_on_the_results": {"notes": ["the search could add or remove atoms at the chemical potentials given, as if from a reservoir, and the interface energy includes what that gained; had the two crystals been their only source, with pure elements left over, the same cells would give 1.47 J/m², or less if those elements reacted in turn"]}, "run_times": ["structure search with the learned potential PET-MAD (146 atoms): 687 s on 16 vCPUs (AMD EPYC).", "r²SCAN relaxation in our DFT code (146 atoms): 89 s on 16 vCPUs (AMD EPYC).", "r²SCAN single point in our DFT code (146 atoms): 366 s on 16 vCPUs (AMD EPYC)."]}